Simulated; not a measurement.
{"formula": "V4Ni5", "space_group": "I4/mmm", "property": "magnetic ground state among collinear orders", "method": {"name": "r²SCAN", "program": "dft", "known_error": "On metals of V to Ni other than oxides and halides in our tests, it told rightly whether a magnet has a net moment or is an antiferromagnet in 82 of 96, made strong magnets' net moments 14% too large on average, and gave moments to 13 of 22 that have no magnetic order. Its competing phases and elements may have used any of our builds. Put on one zero, their energies agreed within 0.13 meV per atom in nine of ten, but about one magnetic run in fifty ended in another state."}, "notes": ["The moments are spins alone, and a site's is that within a sphere whose radius is about 0.4 of its atom's shortest bond.", "Plain r²SCAN's moments in the antiferromagnetic metals that we tested were about right where the measured ones are large, but 1 to 2 μB too high where those are about 2 μB or less. Plain r²SCAN also gives moments, small or large, to many metals that have no magnetic order."], "caution": "Some of these results are doubtful; see the notes after them.", "structure": {"cell": {"a": 7.854, "c": 3.386}, "sites": [["V", "8i", 0.3254, 0, 0], ["Ni", "2a", 0, 0, 0], ["Ni", "8h", 0.3365, 0.3365, 0]], "relaxed_in": "r²SCAN", "starting_structure": "a calculated one from the Alexandria database"}, "values": {"magnetic_order": "antiferromagnetic", "kind_of_order_is_decided_in_this_method": true, "net_moment_μB_per_formula_unit": 0.0, "site_moments_μB": {"V": [0.62, -0.62]}, "list_of_orders": [{"order": "the ground state's order (spins opposed in half of the V–V pairs at 2.57 Å)", "energy_meV_per_magnetic_atom": -5.3}, {"order": "parallel spins (0.4 μB on V and 0.2 μB on Ni)", "energy_meV_per_magnetic_atom": 0}]}, "ground_state": {"method": "r²SCAN", "program": "dft", "energy_above_hull_meV_per_atom": 85}, "notes_on_the_results": {"notes": ["By their coarse meshes of k-points, the list's energies can be several meV off.", "Spins are opposed in half of the V–V pairs at 2.57 Å and in all at 2.74 Å. The spins form alternating (110) layers, 1.9 to 3.6 Å apart.", "This is the lowest state found from 20 collinear starts. The list's distances and energies, per V, are from rougher runs with fewer k-points, on one structure close to the final one. With the two compared states relaxed and with the full k-points, this state lies 5.5 meV per V below parallel spins."]}}